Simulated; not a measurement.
{"formula": "Hf2TiNiIr2Al3", "space_group": "Amm2", "property": "relaxed structure and formation energy", "method": {"name": "r²SCAN", "program": "dft", "known_error": "On alloys and other crystals with few anions or none in our tests, it missed measured formation enthalpies by 0.05 eV per atom and volumes by 1.5% on average. Its competing phases and elements may have used any of our builds. Put on one zero, their energies agreed within 0.13 meV per atom in nine of ten, but about one magnetic run in fifty ended in another state."}, "notes": ["A learned potential took the relaxation's first steps, and DFT finished it. No distortion of lower symmetry was looked for, except any that an order of spins or orbitals brings, so the crystal may be unstable against one.", "The values with spin–orbit coupling rest on a further run, with no atom moved. All the others leave it out.", "The hull is built from a list of measured and predicted phases of these elements, in the same method. Most of those were relaxed by a learned potential and then loosely by DFT, which in a few left the potential's cell as it was.", "In our tests the cohesive energies of 22 transition metals missed by 0.4 eV per atom on average, and a compound carries its elements' errors in proportion.", "The states at the Fermi level are averaged over about 0.1 eV.", "A label such as Al1 counts that element's sites, in the structure's order.", "The formation energy is relative to hcp Hf, ω-Ti (lower in r²SCAN than its usual form), ferromagnetic fcc Ni, fcc Ir and fcc Al.", "Our list of phases has no other structure of this formula, so none was compared."], "structure": {"cell": {"a": 3.164, "b": 12.467, "c": 7.242}, "sites": [["Hf", "4d", 0, 0.1976, 0], ["Ti", "2a", 0, 0, 0.4101], ["Ni", "2a", 0, 0, 0.8054], ["Ir", "4e", 0.5, 0.1623, 0.3062], ["Al", "2b", 0.5, 0, 0.0653], ["Al", "4e", 0.5, 0.1251, 0.6711]], "relaxed_in": "r²SCAN", "before_relaxation": {"source": "a calculated one from the Open Quantum Materials Database", "space_group": "Amm2", "cell": {"a": 3.183, "b": 12.5, "c": 7.271}, "sites": [["Hf", "4d", 0, 0.1974, 0], ["Ti", "2a", 0, 0, 0.4107], ["Ni", "2a", 0, 0, 0.8066], ["Ir", "4e", 0.5, 0.1626, 0.3064], ["Al", "2b", 0.5, 0, 0.0679], ["Al", "4e", 0.5, 0.1255, 0.6703]]}}, "values": {"formation_energy_eV_per_atom": -0.875, "energy_above_hull_meV_per_atom": 21, "cohesive_energy_eV_per_atom": 6.11, "band_gap_eV": 0.0, "states_at_fermi_level_per_eV_per_atom": 0.2, "unenhanced_sommerfeld_coefficient_mJ_per_K2_per_mol_of_atoms": 0.46, "density_g_per_cm3": 10.8, "volume_Å3_per_atom": 15.87, "magnetic_order": "none", "formation_energy_with_spin_orbit_eV_per_atom": -0.878, "band_gap_with_spin_orbit_eV": 0.0, "states_at_fermi_level_with_spin_orbit_per_eV_per_atom": 0.17, "dimensions_of_bonding": 3, "is_polar": true, "nearest_neighbours_Å": {"Ni–Al": 2.43, "Ir–Al": 2.67, "Ti–Ir": 2.68, "Hf–Ir": 2.74}, "neighbours": {"Hf": "4 Ir (2 at 2.74 and 2 at 2.76 Å), 1 Ni at 2.84 Å, 6 Al (2 at 2.97, 2 at 2.99 and 2 at 3.00 Å) and 2 Hf at 3.16 Å", "Ti": "4 Ir at 2.68 Å, 1 Ni at 2.86 Å, 6 Al (4 at 2.92 and 2 at 2.96 Å) and 2 Ti at 3.16 Å", "Ni": "6 Al (4 at 2.43 and 2 at 2.46 Å), 2 Hf at 2.84 Å and 1 Ti at 2.86 Å", "Ir": "3 Al (1 at 2.67, 1 at 2.68 and 1 at 2.83 Å), 2 Ti at 2.68 Å, 4 Hf (2 at 2.74 and 2 at 2.76 Å) and 2 Ir at 3.16 Å", "Al1": "2 Ni at 2.46 Å, 2 Ir at 2.67 Å, 2 Ti at 2.96 Å, 4 Hf at 2.97 Å and 4 Al (2 at 3.16 and 2 at 3.25 Å)", "Al2": "2 Ni at 2.43 Å (81° apart), 2 Ir at 2.68 and 2.83 Å, 2 Ti at 2.92 Å and 4 Hf (2 at 2.99 and 2 at 3.00 Å)"}, "shortest_distances_of_other_pairs_Å": {"Al–Al": 3.12, "Ni–Ni": 3.16, "Hf–Ti": 3.83}, "lowest_mixture_of_other_formulas": [{"formula": "Hf3NiIr2Al3", "space_group": "P-62m", "share_of_atoms": 0.571, "formation_energy_eV_per_atom": -0.905, "structure_is_from": "OQMD"}, {"formula": "Ti13Ir8Al9", "space_group": "R3m", "share_of_atoms": 0.238, "formation_energy_eV_per_atom": -0.921, "structure_is_by_analogy": true}, {"formula": "HfIrAl", "space_group": "Pnma", "share_of_atoms": 0.095, "formation_energy_eV_per_atom": -1.016, "structure_is_from": "OQMD"}, {"formula": "NiAl", "space_group": "Pm-3m", "share_of_atoms": 0.064, "formation_energy_eV_per_atom": -0.676, "structure_is_from": "the Materials Project"}, {"formula": "Ni2TiAl", "space_group": "Fm-3m", "share_of_atoms": 0.032, "formation_energy_eV_per_atom": -0.636, "structure_is_from": "the Materials Project"}], "energy_above_that_mixture_meV_per_atom": 21}, "notes_on_the_results": {"notes": ["No lower state came from starting with parallel or opposed spins."]}, "run_times": {"relaxation_and_ground_state": ["The learned potential PET-OMat, first guess at the structure, which DFT may not use (9 atoms): 8 s on 4 vCPUs (AMD EPYC).", "r²SCAN single point, 10 runs (9 atoms): from 13 s (210 k-points, light settings) to 27 s (600 k-points) on 4 vCPUs (AMD EPYC), summing to 3.1 min.", "r²SCAN single point, 5 runs (18 atoms, spin-polarised, light settings): from 21 s (120 k-points) to 40 s (192 k-points) on 16 vCPUs (AMD EPYC), summing to 2.3 min.", "r²SCAN relaxation (9 atoms, 240 k-points, 5 steps): 15 s on 16 vCPUs (AMD EPYC).", "r²SCAN single point with band energies (9 atoms, 320 k-points, bands at 256 k-points): 17 s on 16 vCPUs (AMD EPYC).", "r²SCAN single point with density of states (9 atoms, 144 k-points, 1,152-point k-mesh for the density of states): 14 s on 16 vCPUs (AMD EPYC).", "r²SCAN+SOC single point with density of states (9 atoms, 144 k-points, 1,152-point k-mesh for the density of states): 32 s on 16 vCPUs (AMD EPYC).", "Together these used 70 vCPU-minutes."]}}